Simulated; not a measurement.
{"formula": "Mg2Pb", "space_group": "Fm-3m", "property": "sound speeds, the Debye temperature, and rough estimates of the thermal conductivity", "method": {"name": "Christoffel's equation for sound, starting from the crystal as relaxed in RPBE", "program": "dft", "run_in": "RPBE", "by_quantity": ["Debye temperature, longitudinal speed of sound, transverse speed of sound: RPBE, from the elastic constants"], "in_general": "The elastic constants, from strained cells in the ground state's own method, give the speeds and the Debye temperature. Cahill's model gives the conductivity of a glass, and Slack's formula a rough one for the crystal, with no scattering calculated and the anharmonicity guessed from Poisson's ratio. In our test on 51 measured crystals, with r²SCAN's elastic constants, Slack's was typically off by a factor of 2.6, either way. The ground state's own program gives the stresses. Our own scripts fit the elastic constants to them, and apply the published formulas."}, "values": {"longitudinal_sound_speed_of_a_polycrystal_in_km/s": 3.5, "shear_sound_speed_of_a_polycrystal_in_km/s": 2.08, "Debye_mean_of_the_sound_speeds_in_km/s": 2.29, "highest_sound_speed_in_any_direction_in_km/s": 3.61, "lowest_sound_speed_in_any_direction_in_km/s": 1.88, "acoustic_impedance_of_a_polycrystal_in_MRayl": 17.3, "Debye_temperature_from_the_elastic_constants_in_K": 223, "least_lattice_thermal_conductivity_at_300_K_by_Cahill's_model_in_W/(m_K)": 0.44, "lattice_thermal_conductivity_at_300_K_by_Slack's_formula_in_W/(m_K)": null}, "structure": {"cell": {"a": 6.999}, "sites": [["Mg", "8c", 0.25, 0.25, 0.25], ["Pb", "4a", 0, 0, 0]], "relaxed_in": "RPBE", "starting_structure": "a measured one from the Crystallography Open Database"}, "notes_on_the_results": {"notes": ["Sound, from the elastic constants by the DFT code's RPBE: in a polycrystal 3.50 km/s lengthwise and 2.08 in shear, from a bulk modulus of 32.2 GPa, a shear modulus of 21.4 GPa and a density of 4.96 g/cm³. Its acoustic impedance is 17.3 MRayl.", "The three waves' speeds in km/s are 3.35, 2.22 and 2.22 along a. Over all directions they range from 1.88 to 3.61.", "Debye temperature: 223 K, from a mean speed of 2.29 km/s, which is over the single crystal's directions and weights the slowest waves most.", "Cahill's model gives 0.44 W/(m K) at 300 K for the conductivity that its lattice would have as a glass, which is roughly the least that it could have.", "In RPBE it is a metal, whose electrons carry and scatter heat, so Slack's estimate is left out."]}, "run_times": {"this_calculation": ["RPBE relaxation in a fixed cell for the elastic constants, 2 runs (3 atoms, 15×15×15 k-mesh, 3 steps): 7 to 11 s each on 16 vCPUs (Intel Xeon)."]}}